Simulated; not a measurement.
{"formula": "KPdUSe3", "space_group": "Cmcm", "property": "refractive index and optical absorption", "method": {"name": "r²SCAN+rVV10 by independent particles, moved to HSE06's gap, without excitons, local fields, phonons or spin–orbit coupling", "program": "dft", "known_error": "We have no test on magnets, and in our tests on 54 other crystals with direct gaps over 1.2 eV, it missed the refractive index measured below the gap by 3% on average."}, "notes": ["Spin–orbit coupling, which is left out, splits a partly filled f shell, and may change the gap and this spectrum markedly.", "The onsets share the error of HSE06's gap. We have no test on such magnets, and in our tests on four magnetic dioxides of actinides HSE06 missed the measured gap by 0.3 eV on average.", "The remaining notes are on the crystal's structure and ground state.", "A partly filled 5f shell has several states in r²SCAN, and a calculation can end in one that is up to 0.1 eV per atom above the lowest, with another gap and another ranking of the magnetic orders.", "The ground state's moments on uranium are the spins alone, without the orbital moments that spin–orbit coupling brings. The real moments on uranium, and their order, may be quite different, or they may vanish.", "r²SCAN puts the filled 5f levels of uranium too high and the empty ones too low, so the real gap may be much wider than r²SCAN's.", "r²SCAN+rVV10 can choose the wrong magnetic order, or give one to a crystal that really has none."], "caution": "Some of these results are doubtful; see the notes after them.", "values": {"refractive_index_at_long_wavelengths": 3.25, "electronic_permittivity": 10.8, "refractive_index_at_589_nm": 2.23, "refractive_index_at_589_nm_by_polarisation": {"along a": 2.35, "along b": 2.71, "along c": 1.64}, "birefringence_at_long_wavelengths": 1.084, "birefringence_at_589_nm": 1.071, "abbe_number": null, "onset_of_direct_absorption_at_1_per_μm_eV": 0.96, "onset_above_band_gap_eV": 0.29, "onset_of_direct_absorption_at_10_per_μm_eV": 1.11, "direct_absorption_at_589_nm_per_μm": 20, "efficiency_of_an_ideal_solar_cell_0.5_μm_thick_by_direct_absorption_percent": 17.8}, "structure": {"cell": {"a": 4.1, "b": 14.202, "c": 10.522}, "sites": [["K", "4c", 0, 0.2521, 0.25], ["Pd", "4c", 0, 0.5383, 0.25], ["U", "4a", 0, 0, 0], ["Se", "4c", 0, 0.9325, 0.25], ["Se", "8f", 0, 0.3679, 0.5472]], "relaxed_in": "r²SCAN+rVV10", "starting_structure": "a calculated one from the Open Quantum Materials Database"}, "ground_state": {"method": "r²SCAN+rVV10", "program": "dft", "energy_above_hull_meV_per_atom": 0, "magnetic_order": "antiferromagnetic"}, "notes_on_the_results": {"notes": ["Every transition is moved up by 0.48 eV, which makes the least direct gap 0.96 eV, as in HSE06. The band gap in HSE06 is 0.66 eV, and without phonons nothing is absorbed between the two.", "The transition across r²SCAN+rVV10's least direct gap is weak: its Kane energy 2|p|²/m is 0.03 eV, as a mean over polarisations (0.09 along a, 0.00 along b and 0.01 along c). Several states lie at each end, and the Kane energy is summed over those at one end. The first transition at that point whose mean Kane energy is 1 eV or more lies 2.89 eV higher.", "Some polarisation reaches 1 per μm at 0.96 eV, and at 1.10 eV all of them do, a spread of 0.14 eV. By axis, it is first reached at 0.96 eV along a, 1.10 eV along b and 0.97 eV along c.", "Up to 8 eV, the mean ε₂, smoothed by 0.1 eV, has peaks of 7.6 at 1.2 eV, 8.9 at 1.9 eV, 6.5 at 2.7 eV and 6.8 at 4.5 eV.", "Light of 589 nm lies above the direct gap, so the index there is the real part of a complex one, which we haven't tested and which can change fast with the wavelength. The mean index doesn't rise from 656 nm to 486, where it is 3.22 and 2.98, so it has no Abbe number.", "The mean indices, the absorption, its onsets and the efficiency are from n and k averaged over the three principal polarisations, whose permittivities are the eigenvalues of the complex tensor. The electronic permittivity is the mean of those eigenvalues in the static limit, and so needn't be the mean index squared. At 589 nm the three polarisations have indices of 1.64, 2.35 and 2.71, and coefficients 4πk/λ of 38, 16 and 5.8 per μm. Where the polarisations differ much, a real film or powder can be far from their mean, depending on its grains' size and orientation. Strong transitions at lower photon energies push at least one polarisation's ε₁ near or below zero there. Local fields and those transitions' lifetimes would move and weaken that resonance, so the values at this wavelength are only rough.", "Sunlight (AM1.5G) offers 61.1 mA/cm² above the band gap of 0.66 eV, of which a film 500 nm thick on a mirror, with no reflection at its front, absorbs 50.1 by direct transitions. With only the radiative loss of a perfect absorber with that gap, a film's efficiency would be 17.8%. That is as uncertain as the absorption near the edge.", "The shift exceeds the gap that it corrects, so the strength of the absorption near the edge is uncertain. Where that absorption is strong, the index is uncertain too, even at long wavelengths. In a magnet one shift for all transitions is crude, and those within an ion's own shell, which colour many such crystals, are missing. With uranium, spin–orbit coupling could lower the edge by anything from almost nothing to about 1.2 eV, and no value from this spectrum is corrected for that. If p, d or f levels of uranium form a band edge, spin–orbit coupling mixes them, which can brighten a weak or forbidden transition, though not one that parity forbids, and can shrink the spread between polarisations. r²SCAN+rVV10 misplaces the f levels of uranium, so the transitions from or to them are unreliable.", "The remaining notes are on the crystal's structure and ground state.", "The ground state's band edges weren't searched for again with spin–orbit coupling, so its gap with that may be too wide."]}, "run_times": {"this_property": ["HSE06 single point with band energies, 2 runs (24 atoms, 12 k-points, bands at 10 k-points, spin-polarised): 41 to 57 min each on 32 vCPUs (Intel Xeon).", "PBEsol+U single point, with its SCF unconverged (24 atoms, 4 k-points, spin-polarised): 3.1 min on 4 vCPUs (Intel Xeon).", "PBEsol+U single point, 2 runs (24 atoms, 4 k-points, spin-polarised): 6.6 to 8.4 min each on 4 vCPUs (Intel Xeon).", "PBEsol+U search for the lowest filling of the orbitals (24 atoms, 4 k-points, spin-polarised, light settings): 19 min on 4 vCPUs (Intel Xeon).", "r²SCAN+rVV10 single point with independent-particle optics, 2 runs (24 atoms, 96 k-points, spin-polarised): 26 min (1 k-point for the optics, 99 empty bands) and 72 min (179 empty bands, k·p interpolation between the k-points) on 32 vCPUs (Intel Xeon).", "Together these used 107 vCPU-hours."]}}